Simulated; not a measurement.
{"formula": "LiMg4Os2H13", "space_group": "P6_3/mmc", "property": "self-trapping of a carrier as a small polaron", "of": {"carrier": "electron"}, "method": {"name": "r²SCAN supercell at one k-point, searched from several distortions in PBEsol, with the carrier's self-interaction avoided by taking its energy from an orbital of the distorted, neutral cell and its forces from a run with a twentieth of it", "program": "VASP 6.6.1, with our DFT code for the permittivities", "known_error": "In 34 cases in oxides and halides, of which only three were free holes, it agreed with measurement on whether a carrier traps itself."}, "notes": ["A starting distortion around a single atom was calculated for Os, and for no other element.", "Only a few of the crystal's bonds and sites were distorted, so a trap elsewhere isn't ruled out.", "The values leave out spin–orbit coupling.", "The remaining notes are on the crystal's structure and ground state.", "The gap in r²SCAN is typically 20 to 30% too narrow, by our tests.", "With spin–orbit coupling a gap in r²SCAN is usually too narrow, so it needn't be nearer the real one than the gap without."], "values": {"trapping_energy_eV": 0.0}, "structure": {"cell": {"a": 4.696, "c": 18.359}, "sites": [["Li", "2c", "1/3", "2/3", 0.25], ["Mg", "4e", 0, 0, 0.1493], ["Mg", "4f", "1/3", "2/3", 0.5525], ["Os", "4f", "1/3", "2/3", 0.1046], ["H", "2b", 0, 0, 0.25], ["H", "12k", 0.1648, 0.3296, 0.0514], ["H", "12k", 0.4992, 0.9984, 0.1604]], "relaxed_in": "r²SCAN", "starting_structure": "a calculated one from the Materials Project"}, "ground_state": {"method": "r²SCAN", "program": "our DFT code", "energy_above_hull_meV_per_atom": 0, "magnetic_order": "none"}, "notes_on_the_results": {"notes": ["The supercell has 160 atoms, and its images lie 9.4 Å apart. In that cell, at one mean-value k-point, away from Γ, VASP relaxed one starting distortion with PBEsol, in which it never bound the electron, and then that one with r²SCAN. In r²SCAN, at that k-point, the undistorted cell's lowest empty orbital is 79% on Os, 10% on H and 9% on Mg, counting only what lies within spheres about the atoms, which would miss much of it if it is s-like.", "No self-trapped electron was found. From the likeliest starting structure it spread too far to count as localised in both functionals, even when the forces that it exerts on the atoms were artificially increased. So the trapping energy is given as 0. A large polaron, wider than the cell, isn't ruled out."]}, "run_times": {"this_property": ["Our DFT code, r²SCAN DFPT Γ-point phonons, permittivity and Born charges with their ground state (40 atoms, 50 k-points, further k-points of its own for the field's response): 68 s on 16 vCPUs (AMD EPYC).", "pydefect, finite-size charge corrections, 2 runs: 4 s each on 4 vCPUs (AMD EPYC)."]}}